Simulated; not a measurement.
{"formula": "Sr2MgCu2Zn", "space_group": "Ibam", "property": "orbital make-up of the electronic states", "method": {"name": "r²SCAN, with Löwdin's projections of the states", "program": "our DFT code", "known_error": "In our tests on 61 crystals, our DFT code and VASP agreed within 0.05 eV on a centre and 1 point on a share nine times in ten, but another choice of orbitals often changes a share by 10 to 60% of itself, and typically moves a centre by 0.1 eV, or by 0.3 for an early metal's d and 0.7 for a metal's p."}, "notes": ["Our DFT code projects the states on free atoms' orbitals, made orthogonal by Löwdin's method, and our own script averages over energy, so counts and shares are approximate.", "A shell's centre is the mean energy of the middle 80% of its filled states, over all its element's atoms, and its marks are the means around their 10% and 90% points. Its count includes its share of the bonds, so a formally empty shell has one too.", "In our tests against measurement (in arXiv:1505.05245 and arXiv:2007.11150), r²SCAN put the d states of Zn and Cd 1.6 to 3.2 eV too high.", "Energies are from the Fermi level, and states are counted down to −12 eV, or −17 for Zn 3d. A shell may have gaps between its marks, so its centre is a mean and needn't be a level. Weight in a distant band can pull a mark far out, and the centre too.", "Densities of states are of both spins, and are converged to about 5%, except beside narrow peaks and in dips. Those at the Fermi level are averaged over about 0.1 eV, so beside a steep edge they take in its tail.", "The empty d shell of Sr is projected on for the shares, and not for the counts.", "The d shell of Sr is wide enough to take in part of the neighbours' states, so its weight at the Fermi level can be too high."], "caution": "Some of these results are doubtful; see the notes after them.", "structure": {"cell": {"a": 6.085, "b": 15.349, "c": 6.377}, "sites": [["Sr", "8j", 0.2455, 0.3336, 0], ["Mg", "4a", 0, 0, 0.25], ["Cu", "8j", 0.2327, 0.5929, 0], ["Zn", "4b", 0.5, 0, 0.25]], "relaxed_in": "r²SCAN", "starting_structure": "a calculated one from the Alexandria database"}, "values": {"filled_shells": {"Cu 3d": {"electrons_per_atom": 9.9, "centre_eV": -2.96, "lower_mark_eV": -3.3, "upper_mark_eV": -2.7}, "Zn 3d": {"electrons_per_atom": 10.0, "centre_eV": -7.33, "lower_mark_eV": -7.5, "upper_mark_eV": -7.2}}, "states_at_the_fermi_level_per_eV_per_atom": 0.56, "mean_states_per_eV_per_atom_in_ranges_from_the_fermi_level": {"−1.5 to 0 eV": 0.41, "−0.3 to 0 eV": 0.49, "0 to 0.3 eV": 0.66, "0 to 1.5 eV": 0.67}, "shares_at_the_fermi_level_percent": {"Sr 4d": 47, "Cu 3d": 4, "the rest": 49}, "states_at_the_fermi_level_per_eV_per_atom_of_its_element": {"Sr 4d": 0.79, "Cu 3d": 0.061, "Zn 3d": 0.005}}, "ground_state": {"method": "r²SCAN", "program": "our DFT code", "energy_above_hull_meV_per_atom": 76, "magnetic_order": "none"}, "notes_on_the_results": {"notes": ["Within 1.5 eV of the Fermi level the density of states, per eV and atom and averaged over about 0.1 eV, is highest (0.92) at +1.25 eV. Within 1.5 eV of the Fermi level it is lowest (0.30) at −1.45 eV.", "The rest of the states lies in shells that aren't named, such as most elements' outer s, or in no orbital, as between the atoms. At the Fermi level it is so large that the named shells are a poor description. Most metals' empty p shells aren't projected on, so their neighbours' counts and shares take in part of that weight."]}, "run_times": {"this_property": ["Our DFT code, r²SCAN single point with density of states, 2 runs (12 atoms, 7×7×7 k-mesh, 12×12×12 k-mesh for the density of states): 43 to 46 s each on 16 vCPUs (AMD EPYC).", "Of these, the runs added for the analysis of the shells (methods run: r²SCAN) used 11 vCPU-minutes.", "Of these, the runs added for the analysis of the Fermi level (methods run: r²SCAN) used 12 vCPU-minutes.", "A calculation may also rest on runs that weren't added for it."]}}